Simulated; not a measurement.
{"fragment": "Ni(CH2CHCH2)", "formula": "NiC3H5", "covered_by": "Al(CH3)*, 6 in the cell, or 6.4 a nm²", "face": "NiAl(110)", "about": "Part of a network of reactions for the thermal atomic layer deposition of NiAl on itself. The slab was cut from the crystal at rev-vdW-DF2's lattice (a = 2.881 Å), and is 6.2 Å thick, with its lowest 50% of atoms held and Al and Ni outermost. In rev-vdW-DF2 it had the lowest surface energy of 8 endings of 5 low-index faces that aren't polar, each in its smallest cell, at chemical potentials midway between those of the film's equilibria with its two neighbouring solids. In rev-vdW-DF2's tests of this slab with Cl, CO and an adatom, a finer k-mesh than the energies' moved an energy of adsorption by up to 0.02 eV (1.2%), a wider cell (where the site was the same) by 0.01 eV (1.1%), and more held layers by 0.04 eV (2.9%), where the percentages are of those energies' mean size.", "method": "Plane-wave PAW DFT in our DFT code. rev-vdW-DF2 made the structures and vibrations, from starts that learned potentials proposed, and r²SCAN+rVV10, optB88-vdW and RPBE are single points on those structures. optB88-vdW is close kin to rev-vdW-DF2, so their agreement shows little. RPBE has no dispersion, so it binds large fragments too weakly, to the slab and to each other. A star marks what is adsorbed. Energies are electronic, with no zero-point energy unless they say so. PET-MAD ran with D3 dispersion. The slab is Al32Ni32, with its lowest 32 atoms held, in a cell of 0.94 nm² by 25 Å, with a dipole correction. Its k-mesh is 2×2 shifted for structures and 3×3 for energies, which are extrapolated from a Gaussian smearing of 0.2 eV. Each energy had a search for lower electronic states. rev-vdW-DF2's also tested for a magnet, and the other methods have spin only where it found one. In a bond or a structure the slab's atoms are marked (s) and the layer's (l), and z is from the slab's highest atom under the layer alone. Atoms count as bonded within 1.22 times the sum of their covalent radii plus 0.1 Å, and hollows of different stacking aren't told apart. Wavenumbers are with the slab held still, so by the reduced mass the stretch of a bond to one of its atoms is too low, by up to about half where that atom is much the lighter. The layer is held still too, so the stretch of a heavy atom's bond to one of its light atoms can be several times too low. The layer's copies are spectators, and whatever the equation names is added to them. Every structure has that same count, which stay whole on the slab but are arranged anew, and its energy is taken against the layer alone, as its own search arranged it, which needn't be the lowest way. What is added can squeeze the spectators into the rest of a small cell, which can cost more than on a wide face at this coverage. Only a metal atom that is added, bare or in a complex, may bond to spectators, and not if one of its ligands is their like. Any other bond to one counts as another species, and so as another step. Whether such a layer would form, or last at a process's temperature, isn't tested here.", "the_layer_alone_in_rev-vdW-DF2": {"copies_by_their_bonds": {"Al to 2 Al and 2 Ni": 6}, "contacts_of_bonding_length_between_copies": {"Al–Al": 4}}, "known_errors": ["Against 9 binding energies of H, O and small molecules on Ru, Rh and Ir, derived from measurements, the mean absolute error was 0.33 eV (29% of the mean size) in rev-vdW-DF2, 0.49 (43%) in r²SCAN+rVV10, 0.33 (29%) in optB88-vdW and 0.29 (25%) in RPBE. In rev-vdW-DF2, all of them were too strong. RPBE's error is mostly that of NH₃ and two alkanes, which it binds too weakly or not at all. In rev-vdW-DF2, 7 differences between them of over 0.2 eV (0.61 on average) were 25% off, and 100% had the right sign. So rev-vdW-DF2 missed our pass mark (0.2 eV and 25%, with differences under 50% off and 85% right in sign). Trends between faces are barely tested. No measured case had a halogen, a precursor or a large ligand, or was on Mo or a compound.", "In all 26 whole reactions that were checked against tabulated enthalpies (of metal halides, carbonyls and RuO₄), all four methods put the way from the gaseous precursor to the film too far uphill, by a mean 1.6 to 1.9 eV a molecule (47% to 57% of the mean size). Their spread doesn't show this error, and how it's shared among the steps is unknown.", "That check is of clean faces. Among spectators only two values were checked, water's binding among O on Ru and CO's barrier to burning among O on Rh (with 0.44 of a layer, against the measured 0.5), and the mean absolute error was 0.18 eV (20% of the mean size) in rev-vdW-DF2, 0.33 (37%) in r²SCAN+rVV10, 0.18 (21%) in optB88-vdW and 0.27 (30%) in RPBE. These are too few for a pass.", "A lower arrangement may exist. A fragment that is no step's reactant has seldom had such a start.", "Of 161 random states and tops on covered faces, a search twice as long from another seed found one lower by over 0.1 eV for 29 (18%), by 1.12 eV at most, and only a higher one for 25. It found one for 1 of the 2 that had none.", "In 14 random cases with no spin in the narrower cells, VASP's r²SCAN+rVV10 gave the saddles' heights over their two ends within 0.008 eV of this program's on average (1.0% of their mean size), and 0.04 eV at worst."], "search": "The learned potential PET-MAD relaxed 56 starts, and then 32 changes to the lowest. Some were set aside, as it bonded to a spectator (28 starts). Another learned potential relaxed the lowest again. DFT relaxed 2 of the proposed structures.", "reaction": "Ni(solid) + 3 CH4(g) → Ni(CH2CHCH2)* + 3.5 H2(g)", "its_energy_eV": {"covered": {"rev-vdW-DF2": 3.27, "r²SCAN+rVV10": 3.53, "optB88-vdW": 3.22, "RPBE": 4.94, "range": "1.72 eV, 46% of their mean size (0.31 eV without RPBE)", "signs": "agree"}, "clean": {"rev-vdW-DF2": 3.0, "r²SCAN+rVV10": 3.36, "optB88-vdW": 2.93, "RPBE": 3.72}}, "rise_from_the_clean_face_eV": {"rev-vdW-DF2": 0.27, "r²SCAN+rVV10": 0.18, "optB88-vdW": 0.29, "RPBE": 1.23, "range": "1.05 eV, 213% of their mean size (0.11 eV without RPBE)", "signs": "agree"}, "in_rev-vdW-DF2": {"bonded": "Ni to 2 Al and 2 Ni; Ni to a spectator's Al", "bonded_on_the_clean_face": "Ni to 2 Al and 2 Ni", "bonds_to_the_slab_Å": {"Ni1–Ni(s)": [2.45, 2.46], "Ni1–Al(s)": [2.55, 2.59]}, "own_bonds_Å": {"Ni1–C2": 2.08, "C2–H3": 1.09, "C2–H4": 1.09, "Ni1–C5": 2.0, "C2–C5": 1.41, "C5–H6": 1.09, "Ni1–C7": 2.08, "C5–C7": 1.41, "C7–H8": 1.09, "C7–H9": 1.09}, "bader_charge_e": -0.72, "bader_charges_e": {"Ni1": -0.38, "C2": -0.15, "H3": 0.03, "H4": -0.0, "C5": -0.09, "H6": 0.04, "C7": -0.2, "H8": 0.03, "H9": -0.0}, "work_function_eV": {"the_layer_alone": 4.16, "with_it": 4.15}, "wavenumbers_cm-1": "92 121 131 151 160 183 310 358 406 469 672 723 824 870 908 936 1006 1203 1213 1371 1436 1478 3017 3022 3075 3106 3129", "to_the_nearest_spectators_Å": ["Ni1–Al(l) 2.50", "H8–H(l) 1.99", "H9–H(l) 2.12", "H3–H(l) 2.31"], "structure_Å": "Ni1 0.00 0.00 1.64; C2 -0.84 -1.52 2.78; H3 -1.90 -1.47 2.51; H4 -0.43 -2.54 2.81; C5 -0.24 -0.51 3.55; H6 0.68 -0.73 4.09; C7 -0.64 0.84 3.43; H8 -0.15 1.58 4.07; H9 -1.67 1.08 3.16; Al(s) -1.62 1.14 -0.03; Al(s) 1.52 -1.08 -0.11; Ni(s) 0.84 1.26 -0.29; Ni(s) -0.90 -1.24 -0.28; Al(l) 1.44 2.03 1.84; H(l) -1.13 3.31 4.01; H(l) -3.33 0.02 3.93; H(l) -2.76 -3.16 3.84"}, "run_times": ["a search for a fragment's layers with the learned potential PET-MAD (119 atoms): 1,716 s on 16 vCPUs (AMD EPYC).", "anneals by molecular dynamics, and relaxations with a learned potential, and not DFT (94 atoms): 139 s on one shared H100.", "relaxations with a learned potential, and not DFT, 2 runs (94 to 103 atoms): 1 to 2 s each on one shared H100.", "rev-vdW-DF2 relaxation of a slab in our DFT code, 7 runs (94 to 103 atoms): 73 to 506 s each on 16 vCPUs (AMD EPYC, Intel Xeon).", "rev-vdW-DF2 single point on a slab in our DFT code, with a search for lower electronic states, 3 runs (94 to 103 atoms): 32 to 364 s each on 16 vCPUs (AMD EPYC, Intel Xeon).", "a search for a fragment's poses with the learned potential PET-MAD (73 atoms): 301 s on 16 vCPUs (AMD EPYC).", "a search for a fragment's poses among spectators with the learned potential PET-MAD (103 atoms): 399 s on 16 vCPUs (AMD EPYC).", "r²SCAN+rVV10 single point on a slab in our DFT code, with a search for lower electronic states, 2 runs (94 to 103 atoms): 92 to 117 s each on 16 vCPUs (AMD EPYC).", "optB88-vdW single point on a slab in our DFT code, with a search for lower electronic states, 2 runs (94 to 103 atoms): 35 to 56 s each on 16 vCPUs (AMD EPYC, Intel Xeon).", "RPBE single point on a slab in our DFT code, with a search for lower electronic states, 2 runs (94 to 103 atoms): 22 to 58 s each on 16 vCPUs (AMD EPYC, Intel Xeon).", "rev-vdW-DF2 force constants of an adsorbate by finite differences in our DFT code, 2 runs (103 atoms): 644 to 1,510 s each on 16 vCPUs (Intel Xeon)."]}